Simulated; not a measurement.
{"property": "adsorption energy", "adsorbate": "SiMe3Cl", "adsorbate_name": "chlorotrimethylsilane", "adsorbate_formula": "C3H9ClSi", "surface": "bare bixbyite In₂O₃(111)", "series": ["Adsorption of trimethylsilyl compounds, Me3SiX, on bare bixbyite In₂O₃(111), changing the group X", "Adsorption of the methylchlorosilanes on bare bixbyite In₂O₃(111), changing the number of Cl", "Adsorption of SiMe3Cl on bare oxides, changing the oxide", "Adsorption of SiMe3Cl on bixbyite In₂O₃(111), changing how the surface is ended"], "definition": "The energy of the slab with one adsorbate, less those of the relaxed clean slab and the free adsorbate, so that a negative one means binding. It has no zero-point, thermal or spin–orbit term.", "method": "Plane-wave PAW DFT, with a dipole correction and Gaussian smearing of 0.01 eV, extrapolated to none. r²SCAN+rVV10 relaxed the slabs at a cutoff of 570 eV with the Γ point. rev-vdW-DF2, RPBE-D3, HSE06-D3 and ωB97M-V are self-consistent single points on those structures, at 510 eV (570 for ωB97M-V). D3 is the dftd3 library's, with zero damping for RPBE and Becke–Johnson damping for HSE06. The free adsorbate is in a box, at Γ, relaxed from a conformer that the learned potential OrbMol chose. The DFT code's cutoffs are the middle of a smooth edge, and its single points have its search for lower electronic states. The slab's runs have no spin, and that with the adsorbate was tested for a magnetic state.", "slab": "The slab was cut from the bulk crystal, with 3 trilayers, of which the lowest is held. Its back is bare and relaxed. Its cell has 72 O and 48 In, and one adsorbate on one side, which is 0.56 per nm².", "search": "The learned potential PET-MAD with D3 and another learned potential proposed poses from 240 starts and 48 further moves. DFT took a few steps in 12 trials, and went on to relax 6. The search was for the whole molecule, and didn't look for its reactions, whose products may lie much lower. Starts were put in contact, so a barrier may lie between the gas and a structure here.", "known_errors": "Against 25 measured energies of small molecules on bare MgO, TiO₂ and ZnO, r²SCAN+rVV10 passed our check. It missed them by 0.12 eV on average (20% of their mean), always binding too strongly, and changes between like cases by 0.08 eV (23%). The other methods' errors in the energies were 9% in rev-vdW-DF2, 17% in RPBE-D3, 24% in HSE06-D3 and 19% in ωB97M-V. None of those adsorbates had Cl or Si, so this case counts as unchecked. In 76 adsorptions of molecules on silicon and, less often, its oxide and nitride, mostly weak ones, the mean differences from our values corrected to CCSD(T) were 8% (0.05 eV) for r²SCAN+rVV10, 10% for rev-vdW-DF2, 12% for ωB97M-V, 15% for RPBE-D3 and 17% for HSE06-D3. In 70 random cases, two searches that were at least as thorough as this one differed by over 0.05 eV in five (by up to 1.2 eV, or about 50%), and in a sixth only one of them found a minimum with the molecule whole. So a lower structure is missed in a few per cent or more. In 25 cases, 1.3 to 2 times the area moved the energy by 0.02 eV on average (1%), and 0.19 at most. In 27 cases on nine crystalline faces, a slab half as thick again moved it by 0.01 eV on average (1%) and 0.08 at most, but on rutile TiO₂(110) the thickness moved it by up to 0.3 eV (12%).", "adsorption_energy_eV": {"r²SCAN+rVV10": -1.0, "rev-vdW-DF2": -0.84, "RPBE-D3": -0.83, "HSE06-D3": -1.06, "ωB97M-V": -1.04}, "agreement": "The 5 functionals agree on the sign. They span 0.23 eV, or 23% of r²SCAN+rVV10's value.", "lower_product_from_another_start": {"about": "So in r²SCAN+rVV10 the whole adsorbate is at best metastable. The barrier to this wasn't calculated and may be high, and other products may lie lower.", "binding": "It is split into C3H9Si (bonded to the surface's O) and Cl (bonded to the surface's In). Within the adsorbate 1 Si–Cl bond opened.", "energy_from_the_same_zero_eV": {"r²SCAN+rVV10": -2.99, "rev-vdW-DF2": -2.56, "RPBE-D3": -2.42, "HSE06-D3": -3.08, "ωB97M-V": -3.13}}, "log10_of_the_desorption_rate_per_s": {"about": "Only an estimate, which takes the binding energy for the barrier. Its prefactor of 1e16 per second is assumed, and could be off by two or three powers of ten. Each 0.1 eV of error in the energy is about another, and r²SCAN+rVV10 mostly binds too strongly, so the true rate is probably higher, and may lie outside the range. A reaction may come first.", "150 °C": {"r²SCAN+rVV10": 4, "range_over_the_functionals": [3, 6]}, "300 °C": {"r²SCAN+rVV10": 7, "range_over_the_functionals": [7, 9]}}, "in_r²SCAN+rVV10": {"geometry": {"about": "A bond here is a distance within 0.4 Å of the sum of two covalent radii, or 0.3 Å with H, and a partial one within about 0.7 Å.", "binding": "Its Cl is near enough to the surface's In for a long or partial bond.", "bonds_to_the_surface": {"adsorbate Cl (which had bonds to 1 Si) to surface In (which had bonds to 5 O)": {"ang": [2.94], "bond_index_ICOBI": [0.19]}}, "height_of_its_lowest_Cl_over_the_outermost_O_ang": 1.18, "its_most_changed_bonds_free_and_adsorbed_ang": {"Si–Cl": [[2.081, 2.164]], "Si–C": [[1.859, 1.848], [1.859, 1.848], [1.859, 1.858]]}, "largest_move_in_the_slab_but_for_H_ang": {"In": 0.05}, "shortest_distance_to_its_periodic_images_ang": 10.25}, "parts_of_the_energy_eV": {"straining_the_slab": 0.05, "straining_the_adsorbate": 0.09, "joining_the_two_in_those_shapes": -1.14}, "rVV10's_term_within_the_whole_eV": -0.37, "bader_charges_e": {"net_on_the_adsorbate's_atoms": 0.04, "at_its_closest_bonds_before_and_after": {"adsorbate Cl (which had bonds to 1 Si)": [-0.81, -0.79], "surface In (which had bonds to 5 O)": [1.89, 1.91]}}, "dipole_of_the_free_adsorbate_debye": 2.26, "shift_of_the_vacuum_level_on_adsorption_eV": -0.63, "structure": {"about": "In Å, from the slab's nearest atom, with z along the outward normal.", "cell_ang": [[14.324, 0.0, 0.0], [-7.162, 12.405, 0.0], [0.0, 0.0, 29.0]], "adsorbate": ["Si -1.88 0.00 2.89", "C -0.83 -1.52 2.81", "H -0.29 -1.64 3.75", "H -1.43 -2.42 2.64", "H -0.11 -1.42 2.00", "C -3.07 -0.01 4.31", "H -2.52 0.03 5.26", "H -3.74 0.85 4.28", "H -3.68 -0.92 4.31", "C -0.94 1.59 2.76", "H -1.59 2.44 2.55", "H -0.43 1.79 3.71", "H -0.18 1.53 1.98", "Cl -3.20 -0.08 1.18"], "nearest_atoms_of_the_slab": ["O 0.00 0.00 0.00", "In -1.55 1.13 -0.93", "O -1.68 3.21 -0.34", "O 1.81 2.95 0.00", "In -0.05 -1.85 -1.12", "O -1.59 -3.21 -0.50", "O 1.50 -3.13 -0.36", "O -3.53 1.67 -1.64", "In -3.32 -2.33 -1.31", "O -5.06 -1.18 -1.41", "O -1.90 -0.77 -1.87", "In -5.50 1.04 -1.10", "In 1.75 0.95 -0.82"]}}, "orbital_levels_from_the_vacuum_eV": {"about": "A thin slab's edges differ from a thick crystal's, and may be those of either face. An empty level within 1.2 eV of the vacuum is left out.", "r²SCAN+rVV10": {"clean_slab_over_the_whole_zone": {"highest_filled": -6.5, "lowest_empty": -5.09}, "free_adsorbate": {"highest_filled": -7.3}, "with_the_adsorbate_on_the_mesh": {"highest_filled": -5.89, "lowest_empty": -4.45, "shares_of_those_on_the_adsorbate": [0.0, 0.01]}}, "HSE06": {"clean_slab_over_the_whole_zone": {"highest_filled": -7.18, "lowest_empty": -4.79}, "free_adsorbate": {"highest_filled": -7.95}, "with_the_adsorbate_on_the_mesh": {"highest_filled": -6.59, "lowest_empty": -4.18, "shares_of_those_on_the_adsorbate": [0.0, 0.01]}}}, "runs_below": "They are those on the slab with its adsorbate, and any that ran out of memory. The references' had like inputs, and are left out with their warnings. The first steps were stopped after six on purpose, which the DFT code can call a failure.", "run_times": ["relaxations with a learned potential, and not DFT (134 atoms): 18 s on one shared H100.", "search for poses with the learned potential PET-MAD-S 1.6.0 and D3 (134 atoms): 1,467 s on 16 vCPUs (AMD EPYC).", "r²SCAN+rVV10 first steps from several poses in the DFT code, 4 runs (134 atoms): 304 to 660 s each on 8 vCPUs (AMD EPYC).", "r²SCAN+rVV10 relaxation, 6 runs (134 atoms): 157 to 531 s each on 8 vCPUs (AMD EPYC).", "r²SCAN+rVV10 single point, 3 runs (134 atoms): 87 to 245 s each on 16 vCPUs (AMD EPYC).", "rev-vdW-DF2 and RPBE single points, 2 runs (134 atoms): 58 to 59 s each on 8 vCPUs (AMD EPYC).", "HSE06 single point, 2 runs (134 atoms): 18 s each on one H200.", "ωB97M-V single point, 2 runs (134 atoms): 32 to 33 s each on one H200."]}